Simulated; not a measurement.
{"formula": "Ca2Ru2Ga3", "space_group": "C2/m", "property": "electric field gradients and quadrupole couplings", "method": {"name": "r²SCAN", "program": "dft", "known_error": "In our tests on 74 crystals, 83 quadrupole couplings of various elements lay typically 10% from the measured ones, and within 25% four times in five, though small ones can be far off."}, "notes": ["The gradients are for atoms at rest. Vzz is the tensor's principal value of largest size. A coupling is the size of eQVzz/h, for the isotope's tabulated quadrupole moment Q (Stone, IAEA, INDC(NDS)-0833, 2021). A site's number counts its element's sites in the structure's order."], "caution": "Some of these results are doubtful; see the notes after them.", "structure": {"cell": {"a": 10.57, "b": 3.894, "c": 7.454, "beta": 116.16}, "sites": [["Ca", "4i", 0.3599, 0, 0.2334], ["Ru", "4i", 0.3742, 0, 0.7947], ["Ga", "2a", 0, 0, 0], ["Ga", "4i", 0.1554, 0, 0.4447]], "relaxed_in": "r²SCAN", "starting_structure": "a calculated one from the Open Quantum Materials Database"}, "values": {"sites": {"Ca": {"Vzz_1e21_V_per_m2": -3.74, "asymmetry": 0.31, "isotope": "43Ca", "quadrupole_coupling_size_MHz": 3.69, "highest_NQR_line_MHz": 0.782}, "Ru": {"Vzz_1e21_V_per_m2": -10.4, "asymmetry": 0.42, "isotope": "101Ru", "quadrupole_coupling_size_MHz": 116, "highest_NQR_line_MHz": 33.7}, "Ga1": {"Vzz_1e21_V_per_m2": 12.4, "asymmetry": 0.58, "Vzz_axis": "at 83° to its shortest bond (to Ru)", "isotope": "69Ga", "quadrupole_coupling_size_MHz": 51.5, "highest_NQR_line_MHz": 27.1}, "Ga2": {"Vzz_1e21_V_per_m2": 9.9, "asymmetry": 0.69, "Vzz_axis": "along a", "isotope": "69Ga", "quadrupole_coupling_size_MHz": 40.9, "highest_NQR_line_MHz": 22.0}}}, "ground_state": {"method": "r²SCAN", "program": "dft", "energy_above_hull_meV_per_atom": 53, "magnetic_order": "none"}, "notes_on_the_results": {"notes": ["By Löwdin's projections, Ga1's p orbital along the axis of Vzz holds 0.67 electrons, and the two across it 0.78 each on average; Ga2's p orbital along the axis of Vzz holds 0.70 electrons, and the two across it 0.77 each on average. These counts move charge from anions to cations, so they compare only between sites with like neighbours, and to about 0.03 electron. In our tests an imbalance of under 0.2 electron followed the gradient poorly.", "At Ca and Ru, a coarser mesh of k-points may change the gradient by up to a quarter, or by 0.04 × 10²¹ V/m² where it is small."]}, "run_times": {"this_property": ["r²SCAN single point with electric field gradients, 2 runs (7 atoms): 15 s (1,470 k-points) and 33 s (2,916 k-points) on 16 vCPUs (AMD EPYC).", "r²SCAN single point (7 atoms, 735 k-points): 10 s on 16 vCPUs (AMD EPYC).", "Together these used 15 vCPU-minutes."]}}